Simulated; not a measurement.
{"step": "SiH3CH3* → SiH2CH3* + H*", "face": "IrSi(011)", "about": "Part of a network of reactions for the thermal atomic layer deposition of IrSi on itself. The slab was cut from the crystal at rev-vdW-DF2's lattice (a = 5.556, b = 3.295, c = 6.265 Å), and is 7.4 Å thick, with its lowest 50% of atoms held and Si outermost. In rev-vdW-DF2 it had the lowest surface energy, by only 1 to 3%, of 38 endings of 9 low-index faces that aren't polar, each in its smallest cell, at chemical potentials midway between those of the film's equilibria with its two neighbouring solids. In rev-vdW-DF2's tests of this slab with Cl, CO and an adatom, a finer k-mesh than the energies' moved an energy of adsorption by up to 0.03 eV (1.6%), and more held layers by 0.07 eV (4.1%), where the percentages are of those energies' mean size.", "method": "Plane-wave PAW DFT in our DFT code. rev-vdW-DF2 made the structures and vibrations, from starts that learned potentials proposed, and r²SCAN+rVV10, optB88-vdW and RPBE are single points on those structures. optB88-vdW is close kin to rev-vdW-DF2, so their agreement shows little, and RPBE has no dispersion, so it binds large fragments too weakly. A star marks what is adsorbed. Each fragment is alone in its cell on a clean face, where a film that grows is crowded and rough. Energies are electronic, with no zero-point energy unless they say so. The slab is Ir48Si48, with its lowest 48 atoms held, in a cell of 1.57 nm² by 25 Å, with a dipole correction. Its k-mesh is 2×2 shifted for structures and 2×2 shifted for energies, which are extrapolated from a Gaussian smearing of 0.2 eV. Each energy had a search for lower electronic states. rev-vdW-DF2's also tested for a magnet, and the other methods have spin only where it found one. Wavenumbers are with the slab held still, so by the reduced mass the stretch of a bond to one of its atoms is too low, by up to about half where that atom is much the lighter. Reactants and products are each at their lowest found, and apart, from runs that aren't among those timed here. For a metal complex that any cycle doses, a whole silane, H2, O2, O3 and N2O, that is only among the forms in which it lands from the gas. Free molecules and solids were relaxed in rev-vdW-DF2 too, in cells and meshes of their own, and each method has one cutoff for them and the slab. Atoms count as bonded within 1.22 times the sum of their covalent radii plus 0.1 Å, and hollows of different stacking aren't told apart.", "search": "The learned potential PET-MAD began 18 scans and 40 guesses with the bonds half made, and refined the lowest, which it also tried at 24 other places. Another learned potential climbed from 32 copies of the lowest tops. DFT tried 3 of the lowest paths, and a lower one may exist. Moves between sites and conformers are taken to be faster than the step. One calculator jumped between all these structures, which is the likely cause of any warning on its trajectory's energy.", "known_errors": ["Against 15 barriers of small molecules on Ru, Rh, Ir and NiAl, derived from measurements (three are those of functionals that match molecular beams, one of them RPBE), the mean absolute error was 0.41 eV (46% of the mean size) in rev-vdW-DF2, 0.50 (55%) in r²SCAN+rVV10, 0.35 (39%) in optB88-vdW and 0.16 (18%) in RPBE. On average rev-vdW-DF2 put the 7 from the gas 0.56 eV (77%) too low, the 5 splittings on the surface 0.29 eV (31%) too low and the 3 recombinations 0.28 eV (22%) too high. In rev-vdW-DF2, 29 differences between them of over 0.2 eV (0.87 on average) were 58% off, and 86% had the right sign. So rev-vdW-DF2 missed our pass mark (0.2 eV and 25%, with differences under 50% off and 85% right in sign). RPBE met it. Trends between faces are barely tested. No measured case had a halogen, a precursor or a large ligand, or was on Mo or a silicide.", "A random 162 steps were searched again on PET-MAD alone, about three times as hard and from another seed. In rev-vdW-DF2 its top was over 0.1 eV lower (about 14% of a typical barrier) in 24, and that much higher in 11. Only 10 of the lower ones were converged saddles that lead to the products, and those were at most 0.5 eV lower.", "As a test of the program alone, VASP made r²SCAN+rVV10 single points on the same structures for 1099 steps of smaller fragments without spin. Its barriers differed from our DFT code's by a mean 0.004 eV (0.6% of their mean size), and by at most 0.03."], "outcome": "The top is a saddle that was converged on DFT's forces, with a negative curvature along its mode. DFT relaxations from its two sides gave the structures before and after it. Those could stop at 0.05 eV/Å, so either may be a shelf and no true minimum. The saddle's mode hardly changes the reacting Si–H distance, so it's mainly another motion, such as a turn, a slide or an approach to the slab.", "top_above_the_reactants_eV": {"rev-vdW-DF2": 0.04, "r²SCAN+rVV10": 0.07, "optB88-vdW": 0.04, "RPBE": 0.1, "range": "0.06 eV, of values near zero (0.03 eV without RPBE)"}, "top_above_the_free_molecule_eV": {"rev-vdW-DF2": -0.35, "r²SCAN+rVV10": -0.42, "optB88-vdW": -0.37, "RPBE": 0.24, "range": "0.66 eV, 191% of their mean size (0.07 eV without RPBE)", "signs": "differ, but only by RPBE's"}, "reaction_energy_eV": {"rev-vdW-DF2": -1.56, "r²SCAN+rVV10": -1.88, "optB88-vdW": -1.32, "RPBE": -1.27, "range": "0.61 eV, 40% of their mean size (0.56 eV without RPBE)", "signs": "agree"}, "rates": {"about": "By transition-state theory, at kT/h over the highest in free energy of the top and the two sides, with no tunnelling, diffusion or count of equivalent paths. Where two fragments meet, a constant is per site, and is to be multiplied by both coverages. The adsorbate's atoms vibrate harmonically on a rigid slab, with imaginary modes and those under 50 cm⁻¹ raised to that, which understates the entropy of what is loosely bound.", "°C": [200, 300, 400], "forward": {"rev-vdW-DF2_zero_point_change_to_the_top_eV": -0.01, "rev-vdW-DF2_prefactor_over_the_top_at_300_°C_per_s": "1.8e+12", "log10_rate_constant_per_s": {"rev-vdW-DF2": [12.0, 12.0, 12.1], "r²SCAN+rVV10": [11.7, 11.8, 11.9], "optB88-vdW": [12.0, 12.1, 12.1], "RPBE": [11.3, 11.5, 11.6], "range": [0.7, 0.6, 0.5], "range_without_RPBE": [0.3, 0.3, 0.2]}}, "backward": {"rev-vdW-DF2_zero_point_change_to_the_top_eV": 0.01, "rev-vdW-DF2_prefactor_over_the_top_at_300_°C_per_s": "6.2e+13", "log10_rate_constant_per_s": {"rev-vdW-DF2": [-3.3, -0.3, 1.8], "r²SCAN+rVV10": [-7.1, -3.4, -0.8], "optB88-vdW": [-0.8, 1.8, 3.6], "RPBE": [-1.0, 1.6, 3.4], "range": [6.3, 5.2, 4.4], "range_without_RPBE": [6.3, 5.2, 4.4]}}, "from_the_gas": {"about": "Of an ideal gas that is trapped at every collision, and then either leaves or takes this step, on 15 sites a nm².", "collisions_per_site_and_s_at_10_Pa": [12000.0, 11000.0, 10000.0], "log10_chance_per_collision": {"rev-vdW-DF2": [-0.1, -0.3, -0.5], "r²SCAN+rVV10": [0.0, -0.1, -0.2], "optB88-vdW": [-0.1, -0.2, -0.4], "RPBE": [-5.8, -5.2, -4.8], "range": [5.8, 5.1, 4.6], "range_without_RPBE": [0.1, 0.2, 0.3]}}}, "in_rev-vdW-DF2": {"apart": {"SiH3CH3*": "no bond to the slab", "SiH2CH3*": "Si to 2 Ir; H to 1 Ir", "H*": "H to 1 Ir"}, "along_the_path": {"before": {"eV_against_the_top_on_the_structures_mesh": -0.03, "parting_Si5–H8_Å": 1.49, "bonded": "no bond to the slab"}, "top": {"eV_against_the_top_on_the_structures_mesh": 0.0, "parting_Si5–H8_Å": 1.52, "bonded": "no bond to the slab"}, "after": {"eV_against_the_top_on_the_structures_mesh": -0.76, "parting_Si5–H8_Å": 2.51, "bonded": "Si to 1 Ir and 1 Si; H to 1 Si; H to 2 Ir"}}, "at_the_top": {"bonds_to_the_slab_Å": "none, and the nearest contact is 2.21 Å", "own_bonds_Å": {"C1–H2": 1.1, "C1–H3": 1.1, "C1–H4": 1.1, "C1–Si5": 1.87, "Si5–H6": 1.5, "Si5–H7": 1.52, "Si5–H8": 1.52}, "bader_charge_e": 0.05, "bader_charges_e": {"C1": -0.74, "H2": 0.03, "H3": 0.03, "H4": 0.03, "Si5": 2.62, "H6": -0.64, "H7": -0.65, "H8": -0.62}, "work_function_eV": {"clean": 4.95, "with_it": 4.55}, "largest_move_of_a_slab_atom_Å": 0.06, "wavenumbers_cm-1": "15 43 57 78 104 148 309 487 557 692 821 836 861 871 911 1238 1397 1400 1915 1943 2137 2936 3010 3025", "structure_Å": "C1 0.00 0.00 3.17; H2 0.24 0.71 3.97; H3 0.27 -1.01 3.50; H4 0.61 0.25 2.28; Si5 -1.81 0.09 2.73; H6 -2.72 -0.09 3.91; H7 -2.11 1.48 2.17; H8 -2.20 -0.90 1.65"}}, "notes": ["SiH3CH3* is taken as it lands from the gas, with no full bond from its Si to the slab. A form with one may be much lower, and may be the one in which it lands on another face.", "In RPBE the reactant lies above the free molecule at this structure, so that method's rates here mean little."], "doubts": ["Some of these results are doubtful; see the notes after them."], "notes_on_the_results": {"doubts": ["On a rigid slab the saddle has no imaginary mode, so its lowest one is left out of the rates.", "On PET-MAD the molecule broke as it landed in 8 of 40 tries, so it probably also has a faster way to split than this one."]}, "run_times": ["a search for a fragment's poses with the learned potential PET-MAD (104 atoms): 305 s on 16 vCPUs (AMD EPYC).", "a search for a step's saddles with the learned potential PET-MAD (104 atoms): 1,426 s on 16 vCPUs (Intel Xeon).", "rev-vdW-DF2 search for a saddle and its ends in our DFT code, with the learned potential PET-MAD choosing the steps, 2 runs (104 atoms): 385 to 3,035 s each on 16 vCPUs (AMD EPYC, Intel Xeon).", "rev-vdW-DF2 relaxation of a slab in our DFT code (96 atoms): 55 s on 16 vCPUs (AMD EPYC).", "rev-vdW-DF2 single point on a slab in our DFT code, with a search for lower electronic states, 3 runs (96 to 104 atoms): 29 to 302 s each on 16 vCPUs (AMD EPYC).", "r²SCAN+rVV10 single point on a slab in our DFT code, with a search for lower electronic states, 2 runs (96 to 104 atoms): 116 to 367 s each on 16 vCPUs (AMD EPYC, Intel Xeon).", "optB88-vdW single point on a slab in our DFT code, with a search for lower electronic states, 2 runs (96 to 104 atoms): 31 to 47 s each on 16 vCPUs (AMD EPYC).", "RPBE single point on a slab in our DFT code, with a search for lower electronic states, 2 runs (96 to 104 atoms): 21 to 39 s each on 16 vCPUs (AMD EPYC, Intel Xeon).", "searches for saddles and their ends with a learned potential, and not DFT (104 atoms): 7 s on one shared H100.", "rev-vdW-DF2 force constants of an adsorbate by finite differences in our DFT code, 2 runs (104 atoms): 499 to 638 s each on 16 vCPUs (AMD EPYC)."]}